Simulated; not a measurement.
{"material": "GaN with Y on 33.3% of the cation sites, stress-free", "wanted": "its permittivity, stiffness and piezoelectric constants", "series": ["GaN with 16 X on cation sites, in a cell of 48 formula units, stress-free: the element X changes", "GaN with n Y on cation sites, in a cell of 48 formula units, stress-free: the number n changes"], "method": "Plane-wave PAW DFT in our DFT code, at 0 K, in a neutral periodic cell of 48 formula units, Ga32Y16N48, with a smooth cutoff centred at 570 eV (510 in HSE06). Structures were searched with the learned potential PET-MAD, and relaxed on the forces of r²SCAN+rVV10. The cations are in one fixed quasi-random arrangement. The cell's a and c are relaxed, and it keeps its hexagonal shape. Values in r²SCAN, PBEsol, LDA and HSE06 are each relaxed again in that functional, on its own lattice. Gaps are between the last filled and the first empty level on four k-points that include Γ, after a search for lower electronic states. Optical permittivities and Born charges are by perturbation theory, on k-points that our DFT code refines. The ions' harmonic response, the stiffness and the Berry phases are by finite differences on a shifted 2×2×2 k-mesh, and in HSE06 on those four points.", "definitions": "Permittivities are relative and at fixed strain, stiffnesses are at fixed field, and piezoelectric constants are the proper ones. All are those of one domain, with no part from moving walls, hopping defects or a change of phase. Axis 3 is c, from a cation to the anion that it bonds along c, and the tensors are averaged about it. d33f = e33/C33 and e31f = e31 − e33·C13/C33 are a clamped film's, kt² = e33²/(e33² + ε₀·ε33·C33), and the sound speed is the longitudinal one at open circuit. The effective polar frequency is that at which one vibration with all the Born charges' strength would give the ions' part of the permittivity. The shifts are means along axis 3, for a field or a strain along it, and linearity is tested only there. Coordinations are Hoppe's effective ones.", "known_errors": ["Mean errors of r²SCAN+rVV10 against measurements at room temperature, with marks that were set beforehand: undoped wurtzites' stiffness, 5% on 15 values (mark 10%); undoped wurtzites' piezoelectric constants, 17% on 6 values (mark 20%); undoped wurtzites' static permittivity, 8% on 5 values (mark 15%); d33 in wurtzite alloys other than AlScN, 57% on 4 values (mark 30%), which misses; their gain in d33, 37% on 6 changes with doping (mark 50%); wurtzites' optical permittivity, 12% on 11 values (mark 10%) and 37% on 5 changes with doping (mark 50%), which misses.", "For GaN alone, the sizes were off by these amounts: static permittivity +0 to +1% (2 values); stiffness −2 to +5% (5 values); optical permittivity +1% (1 value).", "Most alloys' measured values are films' or resonators', and laboratories differ by up to about half, so that error may not all be the method's. Strained films, GaN's piezoelectric constants and hosts other than AlN, GaN and ZnO weren't checked against measurements.", "Against denser k-meshes, in three alloys, the semilocal permittivities, stiffnesses and e33 moved by 0.2% at most, and the shears' e by under 2%.", "In 8 polar cells VASP, along our DFT code's patterns of shifts, differed on average by 12.6% in the ions' part of ε33, 1.2% in e33 and 0.3% in C33.", "In 12 nitride alloys, the standard deviation between two or three quasi-random arrangements was 0 to 8% in e33, 1 to 12% in d33f and 0 to 5% in ε33."], "phases": {"wurtzite": {"static_permittivity_33": {"r²SCAN+rVV10": 15.05, "r²SCAN": 15.17, "PBEsol": 15.86, "LDA": 15.36, "HSE06": 14.65}, "static_permittivity_11": {"r²SCAN+rVV10": 11.6, "r²SCAN": 11.66, "PBEsol": 12.18, "LDA": 11.85, "HSE06": 11.11}, "optical_permittivity_33": {"r²SCAN+rVV10": 6.05, "r²SCAN": 6.03, "PBEsol": 6.65, "LDA": 6.52, "HSE06": 5.62}, "optical_permittivity_11": {"r²SCAN+rVV10": 6.02, "r²SCAN": 5.99, "PBEsol": 6.57, "LDA": 6.48, "HSE06": 5.57}, "e33_C_per_m2": {"r²SCAN+rVV10": 1.88, "r²SCAN": 1.81, "PBEsol": 1.91, "LDA": 1.99, "HSE06": 1.85}, "e31_C_per_m2": {"r²SCAN+rVV10": -0.71, "r²SCAN": -0.67, "PBEsol": -0.68, "LDA": -0.73, "HSE06": -0.66}, "e15_C_per_m2": {"r²SCAN+rVV10": -0.39, "r²SCAN": -0.35, "PBEsol": -0.36, "LDA": -0.39, "HSE06": -0.34}, "d33_pm_per_V": {"r²SCAN+rVV10": 16.9, "r²SCAN": 16.0, "PBEsol": 18.4, "LDA": 18.6, "HSE06": 16.0}, "d31_pm_per_V": {"r²SCAN+rVV10": -7.5, "r²SCAN": -7.0, "PBEsol": -8.0, "LDA": -8.1, "HSE06": -6.8}, "d15_pm_per_V": {"r²SCAN+rVV10": -6.2, "r²SCAN": -5.6, "PBEsol": -6.0, "LDA": -6.3, "HSE06": -5.1}, "d33f_pm_per_V": {"r²SCAN+rVV10": 8.72, "r²SCAN": 8.46, "PBEsol": 9.47, "LDA": 9.27, "HSE06": 8.62}, "e31f_C_per_m2": {"r²SCAN+rVV10": -1.74, "r²SCAN": -1.64, "PBEsol": -1.75, "LDA": -1.86, "HSE06": -1.66}, "thickness_coupling_kt2_percent": {"r²SCAN+rVV10": 11.0, "r²SCAN": 10.2, "PBEsol": 11.4, "LDA": 11.9, "HSE06": 11.0}, "C33_GPa": {"r²SCAN+rVV10": 216, "r²SCAN": 214, "PBEsol": 202, "LDA": 214, "HSE06": 215}, "C11_GPa": {"r²SCAN+rVV10": 234, "r²SCAN": 233, "PBEsol": 226, "LDA": 238, "HSE06": 242}, "C12_GPa": {"r²SCAN+rVV10": 129, "r²SCAN": 124, "PBEsol": 123, "LDA": 132, "HSE06": 126}, "C13_GPa": {"r²SCAN+rVV10": 118, "r²SCAN": 115, "PBEsol": 114, "LDA": 123, "HSE06": 116}, "C44_GPa": {"r²SCAN+rVV10": 62, "r²SCAN": 63, "PBEsol": 59, "LDA": 61, "HSE06": 67}, "sound_speed_along_c_km_per_s": {"r²SCAN+rVV10": 6.54, "r²SCAN": 6.52, "PBEsol": 6.34, "LDA": 6.47, "HSE06": 6.55}, "gap_eV": {"r²SCAN+rVV10": 2.26, "r²SCAN": 2.27, "PBEsol": 1.84, "LDA": 2.0, "HSE06": 3.05}, "lattice_constants_A": {"r²SCAN+rVV10": [3.398, 5.298], "r²SCAN": [3.405, 5.314], "PBEsol": [3.397, 5.293], "LDA": [3.367, 5.245], "HSE06": [3.404, 5.303]}, "what_explains_them_in_r²SCAN+rVV10": {"c_over_a": 1.559, "mean_u": 0.3899, "least_and_most_buckling_of_a_column_A": [0.31, 0.73], "volume_per_cation_site_A3": 26.48, "density_g_per_cm3": 5.652, "by_element": {"Ga": {"coordination": 3.9, "bond_A": 1.973, "bader_charge_e": 1.61, "born_charge_11_33_e": [2.71, 2.77], "shift_against_N_pm_per_MV_per_cm": 0.33, "shift_against_N_pm_per_percent_of_strain": 0.81}, "Y": {"coordination": 4.0, "bond_A": 2.232, "bader_charge_e": 1.98, "born_charge_11_33_e": [3.19, 3.44], "shift_against_N_pm_per_MV_per_cm": 0.61, "shift_against_N_pm_per_percent_of_strain": 2.58}, "N": {"coordination": 3.6, "bond_A": 2.021, "bader_charge_e": -1.73, "born_charge_11_33_e": [-2.87, -3.0]}}, "largest_shear_stress_that_the_held_shape_leaves_GPa": 0.8, "effective_polar_frequency_11_33_per_cm": [483, 397], "ions'_part_of_the_permittivity_33": {"linear": 9.0, "between fields of ±1 MV/cm": 9.01}, "with_the_ions_clamped": {"e33_C_per_m2": -0.8, "C33_GPa": 335}, "ions'_part_of_e33_C_per_m2": {"linear": 2.68, "between strains of ±0.5%": 2.68}}}}, "changes": {"from": "GaN, stress-free", "the wurtzite phase's static permittivity along c": {"r²SCAN+rVV10": 4.51, "r²SCAN": 4.54, "PBEsol": 4.67, "LDA": 4.66, "HSE06": 4.37, "methods_agree_on_the_sign": "yes"}, "the wurtzite phase's e33, in C/m²": {"r²SCAN+rVV10": 1.09, "r²SCAN": 1.08, "PBEsol": 1.16, "LDA": 1.18, "HSE06": 1.08, "methods_agree_on_the_sign": "yes"}, "the wurtzite phase's d33 with its plane clamped, in pm/V": {"r²SCAN+rVV10": 6.76, "r²SCAN": 6.64, "PBEsol": 7.51, "LDA": 7.29, "HSE06": 6.7, "methods_agree_on_the_sign": "yes"}, "the wurtzite phase's thickness coupling kt², in %": {"r²SCAN+rVV10": 9.4, "r²SCAN": 8.8, "PBEsol": 9.9, "LDA": 10.2, "HSE06": 9.4, "methods_agree_on_the_sign": "yes"}, "the wurtzite phase's C33, in GPa": {"r²SCAN+rVV10": -188, "r²SCAN": -185, "PBEsol": -180, "LDA": -195, "HSE06": -186, "methods_agree_on_the_sign": "yes"}}, "r²SCAN+rVV10_structure_of_the_wurtzite_phase": {"cell_A": [[10.193, 0.0, 0.0], [0.0, 11.77, 0.0], [0.0, 0.0, 10.595]], "fractional_positions": {"Ga": "0.9994 0.0156 0.9969; 0.1687 0.2407 0.9994; 0.9977 0.1570 0.2495; 0.9921 0.0110 0.5040; 0.1458 0.2570 0.5020; 0.9922 0.1720 0.7513; 0.1628 0.4126 0.7526; 0.9898 0.6715 0.2622; 0.1533 0.9279 0.2618; 0.9870 0.4938 0.5140; 0.9926 0.6712 0.7436; 0.1574 0.9211 0.7505; 0.3333 0.1691 0.2666; 0.5101 0.4046 0.2633; 0.5163 0.2475 0.4988; 0.3385 0.4955 0.0118; 0.5018 0.7455 0.9964; 0.5196 0.9202 0.2610; 0.5170 0.7490 0.5072; 0.5078 0.9091 0.7441; 0.8312 0.2452 0.9952; 0.6743 0.1579 0.2628; 0.6796 0.9952 0.5047; 0.8323 0.2479 0.5066; 0.6762 0.1623 0.7440; 0.8294 0.4118 0.7488; 0.6535 0.4980 0.9971; 0.8420 0.9211 0.2604; 0.6819 0.5019 0.5082; 0.8286 0.7506 0.5102; 0.6742 0.6686 0.7474; 0.8425 0.9252 0.7443", "Y": "0.1560 0.4062 0.2323; 0.9916 0.4936 0.9718; 0.1451 0.7604 0.0121; 0.1529 0.7558 0.4882; 0.3341 0.9963 0.0127; 0.5040 0.2583 0.0103; 0.3435 0.9997 0.4779; 0.3255 0.1619 0.7324; 0.5100 0.4165 0.7371; 0.3443 0.6741 0.2362; 0.3308 0.4906 0.4828; 0.3329 0.6711 0.7563; 0.6715 0.0014 0.9959; 0.8293 0.4088 0.2504; 0.8229 0.7585 0.9855; 0.6757 0.6689 0.2513", "N": "0.9982 0.0016 0.1873; 0.1668 0.2201 0.1860; 0.9907 0.1692 0.4378; 0.1337 0.4123 0.4411; 0.0003 0.0112 0.6886; 0.1393 0.2593 0.6866; 0.9996 0.1767 0.9384; 0.1853 0.4040 0.9525; 0.9895 0.5234 0.1808; 0.1513 0.7625 0.2308; 0.9718 0.6516 0.4483; 0.1439 0.9383 0.4407; 0.9966 0.4989 0.7081; 0.1479 0.7600 0.7036; 0.9910 0.6690 0.9226; 0.1504 0.9350 0.9348; 0.3412 0.0003 0.2346; 0.5056 0.2397 0.2223; 0.3286 0.1944 0.4549; 0.5300 0.4092 0.4515; 0.3342 0.9748 0.6930; 0.5197 0.2347 0.6822; 0.3281 0.1696 0.9417; 0.4921 0.4322 0.9425; 0.3504 0.4822 0.2099; 0.5158 0.7756 0.1769; 0.3525 0.6786 0.4520; 0.5340 0.9044 0.4425; 0.3144 0.4917 0.6915; 0.5222 0.7513 0.6890; 0.3321 0.6612 0.9811; 0.5019 0.8967 0.9262; 0.6769 0.0012 0.2089; 0.8346 0.2279 0.1823; 0.6754 0.1596 0.4475; 0.8321 0.4101 0.4613; 0.6735 0.9982 0.6926; 0.8328 0.2493 0.6911; 0.6770 0.1739 0.9263; 0.8028 0.4036 0.9366; 0.6492 0.4896 0.1820; 0.8514 0.7673 0.1952; 0.6736 0.6634 0.4588; 0.8405 0.9158 0.4487; 0.6917 0.5125 0.6896; 0.8336 0.7583 0.6977; 0.6481 0.6540 0.9345; 0.8543 0.9350 0.9255"}}, "run_times": ["one phase's search with PET-MAD, and its r²SCAN+rVV10 relaxations in our DFT code (96 atoms): 201 s on 4 vCPUs (AMD EPYC).", "one phase's search with PET-MAD, and its r²SCAN+rVV10 relaxations in our DFT code (96 atoms): 144 s on 8 vCPUs (AMD EPYC).", "r²SCAN+rVV10 relaxations and responses to fields and strains, for 1 phase, in our DFT code (96 atoms): 135 s on one H100.", "the phases relaxed again in r²SCAN, in our DFT code, with steps from PET-MAD (96 atoms): 55 s on 4 vCPUs (AMD EPYC).", "r²SCAN relaxations and responses to fields and strains, for 1 phase, in our DFT code (96 atoms): 101 s on one H100.", "the phases relaxed again in PBEsol, in our DFT code, with steps from PET-MAD (96 atoms): 45 s on 4 vCPUs (AMD EPYC).", "PBEsol relaxations and responses to fields and strains, for 1 phase, in our DFT code (96 atoms): 78 s on one H200.", "the phases relaxed again in LDA, in our DFT code, with steps from PET-MAD (96 atoms): 64 s on 4 vCPUs (AMD EPYC).", "LDA relaxations and responses to fields and strains, for 1 phase, in our DFT code (96 atoms): 64 s on one H200.", "HSE06 relaxations and responses to fields and strains, for 1 phase, in our DFT code (96 atoms): 226 s on one H200."]}